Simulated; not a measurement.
{"formula": "Rb2CdP2O7", "space_group": "P2_1/c", "property": "band gap under pressure", "method": {"name": "r²SCAN, from cells of slightly less and more volume with the shape and atoms relaxed, at 0 K", "program": "dft", "known_error": "In our tests of r²SCAN on nine mostly stiff crystals without moments, the gap's dE/d ln V was on average 1.0 eV from the measured one and its dE/dP 7 meV per GPa, though a soft crystal's error per GPa can be many times that."}, "notes": ["The remaining notes are on the crystal's structure and ground state.", "The gap in r²SCAN is typically 20 to 30% too narrow, by our tests."], "values": {"gap_slope_with_pressure_meV_per_GPa": 83.0, "gap_slope_with_log_volume_eV": -2.82, "least_direct_gap_slope_with_log_volume_eV": -3.22, "hydrostatic_bulk_modulus_GPa": 34.0}, "structure": {"cell": {"a": 5.391, "b": 9.946, "c": 15.614, "beta": 92.59}, "sites": [["Rb", "4e", 0.2152, 0.1553, 0.0749], ["Rb", "4e", 0.2373, 0.0204, 0.389], ["Cd", "4e", 0.2397, 0.1142, 0.8126], ["P", "4e", 0.2607, 0.7249, 0.2733], ["P", "4e", 0.2549, 0.7451, 0.5873], ["O", "4e", 0.016, 0.7037, 0.7876], ["O", "4e", 0.0893, 0.6232, 0.6001], ["O", "4e", 0.162, 0.659, 0.0189], ["O", "4e", 0.2439, 0.6646, 0.1764], ["O", "4e", 0.294, 0.6017, 0.3303], ["O", "4e", 0.4798, 0.6795, 0.782], ["O", "4e", 0.4712, 0.2082, 0.9188]], "relaxed_in": "r²SCAN", "starting_structure": "a calculated one from the Materials Project"}, "ground_state": {"method": "r²SCAN", "program": "dft", "energy_above_hull_meV_per_atom": 0, "band_gap_eV": 4.22, "magnetic_order": "none"}, "notes_on_the_results": {"notes": ["With 2% less and more volume (steps of 0.02 in ln V), and the shape and atoms relaxed, the pressure changes by +0.71 and −0.65 GPa, which is a bulk modulus of 34.0 GPa. Each 1% of volume changes a by 0.16%, b by 0.30% and c by 0.54%, and the angles too.", "The r²SCAN gap changes by +56 meV when squeezed and by −56 meV when stretched, so dE/d ln V is −2.82 eV and dE/dP is 83.0 meV per GPa.", "The least direct gap changes by +65 meV when squeezed and by −64 meV when stretched, so its dE/d ln V is −3.22 eV and its dE/dP is 94.8 meV per GPa."]}, "run_times": {"this_property": ["r²SCAN relaxation in a fixed cell, 7 runs (48 atoms, 48 k-points): from 36 s (2 steps) to 1.7 min (6 steps) on 16 vCPUs (Intel Xeon), summing to 8.8 min.", "r²SCAN single point with band energies, 3 runs (48 atoms, bands at 48 k-points): from 32 s (12 k-points) to 63 s (16 k-points) on 16 vCPUs (Intel Xeon), summing to 2.2 min.", "Together these used 2.9 vCPU-hours."]}}